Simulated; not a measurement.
{"formula": "Mg2NiSi2", "space_group": "C2/m", "property": "Bader charges", "method": {"name": "r²SCAN, with Bader's analysis of the density", "program": "our DFT code", "known_error": "In our tests on over 100 crystals, our DFT code's and VASP's mean charges of an element differed by 0.01 e in the median, and by about 0.3 e at most, in perchlorates, where our DFT code's match a calculation with all the electrons."}, "notes": ["Sites are numbered by element in the order of the structure's list, and are given only where an element's atoms differ by 0.05 e or more.", "A Bader charge is not an oxidation state: in a salt it's usually smaller, and in an alloy it also counts how the atoms share the space.", "Our own script averages the atoms' charges, and gives any maximum of the density on a bond between two like atoms of a non-metal or metalloid to those atoms.", "Electrons between the atoms, as in an electride, count as an atom's unless the density has a maximum there."], "structure": {"cell": {"a": 9.496, "b": 4.009, "c": 9.356, "beta": 117.81}, "sites": [["Mg", "4i", 0.0018, 0, 0.3276], ["Mg", "4i", 0.1919, 0, 0.1077], ["Ni", "4i", 0.2755, 0, 0.641], ["Si", "4i", 0.3553, 0, 0.4397], ["Si", "4i", 0.4876, 0, 0.1204]], "relaxed_in": "r²SCAN", "starting_structure": "a calculated one from the Open Quantum Materials Database"}, "values": {"mean_charges_e": {"Mg": 1.61, "Ni": -1.02, "Si": -1.1}, "charges_of_unlike_sites_e": {"Si1": -0.59, "Si2": -1.61}, "mean_basin_volumes_Å3": {"Mg": 6.1, "Ni": 17.8, "Si": 24.4}}, "ground_state": {"method": "r²SCAN", "program": "our DFT code", "energy_above_hull_meV_per_atom": 26, "magnetic_order": "none"}, "run_times": {"this_property": ["Our DFT code, r²SCAN single point with Bader charges (10 atoms, 540 k-points): 15 s on 16 vCPUs (AMD EPYC)."]}}